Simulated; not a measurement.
{"formula": "GaAl3N4", "space_group": "Cm", "property": "refractive index and optical absorption", "method": {"name": "r²SCAN by independent particles, moved to HSE06's gap, without excitons, local fields, phonons or spin–orbit coupling", "program": "dft", "known_error": "In our tests on 54 crystals with direct gaps over 1.2 eV, it missed the refractive index measured below the gap by 3% on average, while Abbe numbers were about a quarter too high, and absorption near the edge was often only half the measured."}, "notes": ["The remaining notes are on the crystal's structure and ground state.", "The gap in r²SCAN is typically 20 to 30% too narrow, by our tests."], "structure": {"cell": {"a": 11.437, "b": 3.125, "c": 5.41, "beta": 118.23}, "sites": [["Ga", "2a", 0, 0, 0], ["Al", "2a", 0.2479, 0, 0.5825], ["Al", "2a", 0.4992, 0, 0.4999], ["Al", "2a", 0.7503, 0, 0.0836], ["N", "2a", 0.1937, 0, 0.1936], ["N", "2a", 0.4357, 0, 0.7633], ["N", "2a", 0.6886, 0, 0.6899], ["N", "2a", 0.9389, 0, 0.2791]], "relaxed_in": "r²SCAN", "starting_structure": "an ordered model of a disordered alloy, made by putting other elements into a structure from the Materials Project or the Crystallography Open Database and relaxing it with the learned potential PET-OMat"}, "values": {"refractive_index_at_long_wavelengths": 2.05, "electronic_permittivity": 4.2, "refractive_index_at_589_nm": 2.09, "refractive_index_at_589_nm_by_polarisation": {"along b": 2.07, "along c": 2.08, "perpendicular to the bc plane": 2.11}, "birefringence_at_long_wavelengths": 0.035, "birefringence_at_589_nm": 0.039, "abbe_number": 40, "onset_of_direct_absorption_at_1_per_μm_eV": 4.94, "onset_above_band_gap_eV": 0.05, "onset_of_direct_absorption_at_10_per_μm_eV": 5.73, "direct_absorption_at_589_nm_per_μm": 0, "efficiency_of_an_ideal_solar_cell_0.5_μm_thick_by_direct_absorption_percent": 0.0}, "ground_state": {"method": "r²SCAN", "program": "dft", "energy_above_hull_meV_per_atom": 5, "magnetic_order": "none"}, "notes_on_the_results": {"notes": ["Every transition is moved up by 0.78 eV, which makes the least direct gap 4.89 eV, as in HSE06. That is also its band gap.", "The transition across r²SCAN's least direct gap, at Γ, is allowed: its Kane energy 2|p|²/m is 4.43 eV, as a mean over polarisations. Another strong transition lies only 0.09 eV higher, and isn't counted.", "Some polarisation reaches 1 per μm at 4.90 eV, and at 5.01 eV all of them do, a spread of 0.12 eV. The first polarisation lies nearly perpendicular to the bc plane and the last at 6° from c, 89° apart.", "Up to 12 eV, the mean ε₂, smoothed, has a peak of 7.8 at 9.0 eV.", "The onsets share the error of HSE06's gap. In our tests on crystals other than halides to which it gave 4 to 6 eV, HSE06 missed 14 measured band gaps by 0.4 eV on average, nearly always too narrow, and 28 edges of absorption by as much, either way."]}, "run_times": {"this_property": ["HSE06 single point with band energies (8 atoms, 72 k-points, bands at 2 k-points): 11 s on 16 vCPUs (Intel Xeon).", "r²SCAN single point with independent-particle optics, 2 runs (8 atoms, 200 k-points): 8 s (1 k-point for the optics, 14 empty bands) and 2.0 min (21 empty bands) on 4 vCPUs (AMD EPYC).", "Together these used 12 vCPU-minutes."]}}